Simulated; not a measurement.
{"formula": "RaCoOsO6", "space_group": "P312", "property": "band gap", "method": {"name": "HSE06, without phonons or spin–orbit coupling", "program": "dft", "known_error": "In our one test on a magnet of a 4d or 5d metal HSE06's gap was about 2 eV wider than the measured one, and in 44 magnetic insulators of 3d metals it missed by 0.7 eV on average."}, "notes": ["Whether the gap is direct is judged in the zone of the magnetic cell, which is twice as large as the crystal's primitive cell and folds its bands.", "If this gap lies between the filled and the empty d levels of Co, HSE06 may overstate it, since in pyrite it sets such levels over 1 eV farther apart than GW does (Zhang and Jiang, 2021, Front. Chem. 9, 747972).", "Spin–orbit coupling, which is left out, may change this gap.", "An atomic sphere holds only a third to three quarters of a 4d or 5d ion's spin.", "The remaining notes are on the crystal's structure and ground state.", "Nearly all the compounds of Ra from which the hull is built are copies of like elements' compounds, so a missing competing phase is likelier than usual.", "The magnetic orders were compared without spin–orbit coupling, which is strong on Os, and can change which is lowest.", "r²SCAN+U can choose the wrong magnetic order, or give one to a crystal that really has none."], "caution": "Some of these results are doubtful; see the notes after them.", "values": {"band_gap_eV": 1.83, "gap_type": "indirect", "least_direct_gap_eV": 1.95, "band_gap_with_spin_orbit_eV": null, "sizes_of_the_largest_moments_within_atomic_spheres_μB": {"Os": 0.45}}, "structure": {"cell": {"a": 5.101, "c": 5.827}, "sites": [["Ra", "1a", 0, 0, 0], ["Co", "1d", "1/3", "2/3", 0.5], ["Os", "1f", "2/3", "1/3", 0.5], ["O", "6l", -0.0009, 0.397, 0.6818]], "relaxed_in": "r²SCAN+U (U = 2.3 eV on Co)", "starting_structure": "a guess, made by putting other elements into another crystal's structure, with its cell estimated from like compounds, by learned potentials and a fit to DFT's volumes"}, "ground_state": {"method": "r²SCAN+U", "program": "dft", "energy_above_hull_meV_per_atom": 12, "band_gap_eV": 0.77, "band_gap_with_spin_orbit_eV": 0.65, "magnetic_order": "antiferromagnetic"}, "notes_on_the_results": {"notes": ["HSE06 can hold up moments and open a false gap in a compound of a 4d or 5d metal that is really a metal, as many ruthenates and molybdates are.", "HSE06 with spin–orbit coupling isn't set up here for magnets. The change that the coupling makes in r²SCAN+U would leave a gap of 1.70 eV, but what it does to this partly filled shell there needn't hold in HSE06."]}, "run_times": {"this_property": ["HSE06 single point with band energies (18 atoms, 32 k-points, bands at 3 k-points, spin-polarised): 1.8 min on 32 vCPUs (Intel Xeon)."]}}